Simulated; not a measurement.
{"material": "Ruddlesden–Popper Sr₂TiO₄ with 1 Sn for Ti in 4 formula units, stress-free", "wanted": "its permittivity, soft modes and gap, as a capacitor's dielectric", "series": ["Ruddlesden–Popper Sr₂TiO₄ with 1 M for Ti in 4 formula units, stress-free: M changes", "Ruddlesden–Popper Sr₂TiO₄ with n times 1 Sn for Ti, in the lowest arrangement found, stress-free: the share changes"], "method": "Plane-wave PAW DFT in VASP 6.6.1 (a patched build, r10), at 0 K and without spin, in a neutral periodic cell, Sr₈Ti₃SnO₁₆. It has a cutoff of 600 eV, mostly the GW potentials, a correction for Pulay stress, and 8 k-points, moved a quarter of a step off Γ. The learned potential PET-MAD searched for distortions from 34 shaken starts, and PBEsol relaxed its lowest minimum. Each functional relaxed the atoms and the lattice itself, and went on downhill wherever a vibration at Γ was unstable, alone or with a strain, whose stiffness was taken from the learned potential. So only distortions with this cell's period were tried. Force constants are by central differences: along all 81 directions in PBEsol, and along the soft and polar ones (18 in r²SCAN+rVV10 and 18 in the LDA) in the others, with PBEsol's between the rest. Optical permittivities and Born charges are by perturbation theory, which VASP doesn't have for meta-GGAs. So each permittivity that is labelled r²SCAN+rVV10 has that functional's structure and forces, but PBEsol's optical part and Born charges on that structure. For fields of 1 MV/cm, the atoms are relaxed at fixed strain under the field's forces on their zero-field Born charges, with the symmetry that the field leaves. Gaps are on a finer mesh through Γ. A hybrid's is for the r²SCAN+rVV10 structure, as PBEsol's gap there plus the hybrid's change from it on a coarse mesh. The dielectric-dependent hybrid is PBE0 with its share of exact exchange set to 1 over PBEsol's mean optical permittivity there.", "definitions": "Permittivities are relative and at fixed strain, for one domain with classical ions at 0 K, and have no part from moving walls, hopping defects or carriers. a, b and c are the conventional axes of the ideal Ruddlesden–Popper structure, as this cell deforms them. Where it shears them, values along a, b and c are along the three perpendicular directions that lie nearest to them. A mean is a third of the trace. A numerical range is for every force constant being 0.1 eV/Å² stiffer or softer, and a permittivity is given as over a value where a direction that carries a dipole is too flat to resolve. The permittivity between two fields is the change in electric displacement over the change in field, each applied to the relaxed cell. An axis's soft mode is the lowest transverse vibration that gives at least a tenth of the ions' permittivity along it, or else the one that gives most. Where several give about a tenth, a slight change in the forces can change which that is. A negative frequency is an imaginary one. A polar distortion is one that allows a polarisation which the ions on their ideal sites wouldn't, and may be only a dopant's off-centring. Shifts are from the nearest ideal sites, less the anions' mean shift. Their polarisation has no part from the electrons, and includes that of the atoms that move around a dopant or vacancy, which isn't ferroelectricity. Space groups hold within 0.012 Å, and coordinations are Hoppe's effective ones. A cell's framework is the bonds of the cations on Ti's sites, up to 1.3 times each one's mean length. The cell counts as its phase while it keeps most of the ideal framework's bonds, gains few others, and keeps roughly its shape, so it may be tilted, distorted, or rebuilt around a dopant.", "known_errors": ["Against measurements, where the first method is judged by marks that were set beforehand. In these checks alone, a cell with any polar distortion counts as having a 1/ε of 0, since none of the measured crystals is ferroelectric.", "1/ε of titanates and KTaO₃ at room temperature, in r²SCAN+rVV10, PBEsol and the LDA: 5 values are off by a mean 46%, 61% and 32%, or with signs −43%, −61% and −12% (mark 20%). That misses. Scored again afterwards, with each polar cell's own permittivity: 5 values are off by a mean 36%, 42% and 32%, or with signs −33%, −41% and −12%.", "1/ε of rutile, titanates and BaZrO₃ under 50 K, in r²SCAN+rVV10, PBEsol and the LDA: 6 values are off by a mean 32%, 49% and 31%, or with signs −27%, −49% and −2.7% (mark 20%). That misses.", "1/ε between undoped oxides or their axes, in r²SCAN+rVV10, PBEsol and the LDA: 20 changes are off by 23%, 24% and 26% of their mean size (mark 50%); the sign is right in 20, 20 and 20 of 20 (mark 80%). That passes. Scored again afterwards, with each polar cell's own permittivity: 20 changes are off by 24%, 26% and 26% of their mean size; the sign is right in 20, 19 and 20 of 20.", "1/ε with doping or alloying, in rutile, perovskites and MgO, where Al in rutile has only a sign, in r²SCAN+rVV10, PBEsol and the LDA: 7 changes are off by 132%, 122% and 136% of their mean size (mark 50%); the sign is right in 8, 5 and 7 of 10 (mark 80%). That misses. Scored again afterwards, with each polar cell's own permittivity: 7 changes are off by 62%, 72% and 63% of their mean size; the sign is right in 8, 6 and 7 of 10.", "Whether a crystal, alloy or strained film is ferroelectric when cold, in r²SCAN+rVV10, PBEsol and the LDA: it's right in 17, 15 and 17 of 19 (mark 80%). That passes.", "SrTiO₃'s permittivity between ±1 MV/cm at room temperature, from a fit that is probably extrapolated, and which of two directions in rutile a field lowers more, in r²SCAN+rVV10, PBEsol and the LDA: 1 value is off by 39%, 54% and 17%, or with signs 39%, 54% and 17% (mark 30%); the sign is right in 1, 1 and 1 of 1 (mark 100%). That misses.", "Undoped oxides' soft modes at room temperature, in r²SCAN+rVV10, PBEsol and the LDA: 11 values are off by a mean 17%, 27% and 15%, or with signs −14%, −27% and −9% (mark 15%). That misses.", "Undoped oxides' lattice constants at room temperature, in r²SCAN+rVV10, PBEsol and the LDA: 12 values are off by a mean 0.2%, 0.3% and 1.2%, or with signs −0.2%, −0.3% and −1.2% (mark 0.5%). That passes.", "Undoped oxides' optical permittivity, which for the first method is PBEsol's on its structure, in r²SCAN+rVV10, PBEsol and the LDA: 7 values are off by a mean 15%, 16% and 15%, or with signs 15%, 16% and 15% (mark 10%). That misses.", "Undoped oxides' gaps, mostly optical ones, in HSE06, the dielectric-dependent hybrid, r²SCAN+rVV10, PBEsol and the LDA: 18 values are off by a mean 8%, 6%, 29%, 42% and 40%, or with signs −2.6%, 3.0%, −29%, −42% and −40% (mark 10%); 11 changes are off by 38%, 20%, 38%, 48% and 43% of their mean size (mark 50%); the sign is right in 10, 11, 10, 9 and 10 of 11 (mark 80%). That passes.", "A ferroelectric cell's permittivity is that of one frozen domain. So a dopant or strain that makes it more polar can lower it here, and yet raise it at room temperature, by bringing the Curie point nearer. No such permittivity has a check against measurements.", "A finer k-mesh moved a soft mode's force constant by up to 0.1 eV/Å² in rutile, anatase and SrTiO₃, which is about 3% of a permittivity of 100, and 30% of one of 1,000. Equivalent axes can differ by as much. Four cases were repeated whole on finer meshes, which moved their gaps by under 1%.", "In the first 63 repeats in Quantum ESPRESSO, with other potentials, PBEsol's 1/ε differed by a median 3%. Soft crystals differed more: KTaO₃'s permittivity was about 330 here and 2,500 there, and BaO's 109 and 75.", "A doped cell is one arrangement, and not an average over them. So the arrangement, and the cell's shape, can decide the sign of a change, and of a trend with the share.", "The learned potential slightly favours polar forms. Of the first 135 cells that were searched again from another seed, two ended lower, by 1 and 4 meV per formula unit. "], "static_permittivity_along_a_b_c": {"r²SCAN+rVV10": [75.9, 75.9, 17.6], "PBEsol": [108, 108, 18.5], "LDA": [69.5, 69.5, 17.3]}, "mean_static_permittivity": {"r²SCAN+rVV10": 56.5, "PBEsol": 78.1, "LDA": 52.1}, "optical_permittivity_along_a_b_c": {"PBEsol on the r²SCAN+rVV10 structure": [4.74, 4.74, 4.61], "PBEsol": [4.74, 4.74, 4.62], "LDA": [4.74, 4.74, 4.62]}, "along b (the most polarisable axis in PBEsol)": {"static_permittivity's_numerical_range": {"r²SCAN+rVV10": [71.2, 81.4], "PBEsol": [97.3, 122], "LDA": [65.2, 74.5]}, "permittivity_between_fields_of_±1_MV_per_cm": {"r²SCAN+rVV10": 64.2, "PBEsol": 79.0, "LDA": 63.0}, "polarisation_gained_in_each_field_uC_per_cm2": {"r²SCAN+rVV10": [5.6, 5.6], "PBEsol": [6.9, 6.9], "LDA": [5.49, 5.49]}, "energy_stored_in_each_field_J_per_cm3": {"r²SCAN+rVV10": [2.58, 2.58], "PBEsol": [2.97, 2.97], "LDA": [2.61, 2.61]}}, "soft_mode_along_a_b_c_per_cm": {"r²SCAN+rVV10": [66, 66, 216], "PBEsol": [62, 62, 208], "LDA": [67, 67, 218]}, "its_share_of_the_ions'_permittivity": {"r²SCAN+rVV10": [0.14, 0.14, 0.24], "PBEsol": [0.3, 0.3, 0.26], "LDA": [0.13, 0.13, 0.24]}, "the_cell's_lowest_and_highest_optical_vibration_per_cm": {"PBEsol": [40, 822]}, "gap_eV": {"r²SCAN+rVV10": 2.41, "PBEsol": 1.99, "LDA": 1.99, "HSE06": 3.54, "dielectric-dependent hybrid": 3.94}, "dielectric-dependent_hybrid's_share_of_exact_exchange": 0.213, "space_group": {"r²SCAN+rVV10": "P4/m", "PBEsol": "P4/m", "LDA": "P4/m"}, "a_b_c_A": {"r²SCAN+rVV10": [3.915, 3.915, 12.582], "PBEsol": [3.908, 3.908, 12.565], "LDA": [3.869, 3.869, 12.449]}, "angles_deg": {"r²SCAN+rVV10": [90.0, 90.0, 90.0], "PBEsol": [90.0, 90.0, 90.0], "LDA": [90.0, 90.0, 90.0]}, "volume_per_formula_unit_A3": {"r²SCAN+rVV10": 96.42, "PBEsol": 95.96, "LDA": 93.18}, "mean_polar_shift_of_Ti_along_a_b_c_A": {"r²SCAN+rVV10": [0.0, 0.0, 0.0], "PBEsol": [0.0, 0.0, 0.0], "LDA": [0.0, 0.0, 0.0]}, "mean_angle_at_the_anions_that_join_octahedra_deg": {"r²SCAN+rVV10": 177.5, "PBEsol": 174.2, "LDA": 174.2}, "what_explains_them_in_r²SCAN+rVV10": {"by_element": {"Sr": {"mean_bond_A": 2.673, "shortest_bond_A": 2.425, "coordination": 8.5, "largest_shift_A": 0.07, "mean_PBEsol_born_charge_along_a_b_c_e": [2.38, 2.38, 2.71]}, "Sn": {"mean_bond_A": 2.025, "shortest_bond_A": 2.007, "coordination": 6.0, "largest_shift_A": 0.0, "mean_PBEsol_born_charge_along_a_b_c_e": [4.94, 4.94, 3.9]}, "Ti": {"mean_bond_A": 1.954, "shortest_bond_A": 1.912, "coordination": 6.0, "largest_shift_A": 0.0, "mean_PBEsol_born_charge_along_a_b_c_e": [6.58, 6.58, 5.18]}, "O": {"largest_shift_A": 0.12, "mean_PBEsol_born_charge_along_a_b_c_e": [-2.73, -2.73, -2.57]}}, "framework's_bonds": {"ideal": 24, "lost": 0, "new": 0}, "valence_edge": {"over_the_mean_potential_at_the_oxygen_cores_eV": 121.83, "elements'_shares": {"O": 0.98}}, "conduction_edge": {"over_the_mean_potential_at_the_oxygen_cores_eV": 124.24, "elements'_shares": {"Ti": 0.95}}}, "changes": {"from": "Ruddlesden–Popper Sr₂TiO₄, stress-free", "1000 over the mean static permittivity": {"r²SCAN+rVV10": -1.1, "PBEsol": -2.6, "LDA": -0.3, "methods_agree_on_the_sign": "too close to tell"}, "the permittivity between fields of ±1 MV/cm along the most polarisable axis": {"r²SCAN+rVV10": -3.2, "PBEsol": -3.1, "LDA": -2.8, "methods_agree_on_the_sign": "yes"}, "the gap, in eV": {"r²SCAN+rVV10": -0.02, "PBEsol": -0.01, "LDA": 0.0, "HSE06": -0.01, "dielectric-dependent hybrid": 0.12, "methods_agree_on_the_sign": "too close to tell"}}, "r²SCAN+rVV10_structure": {"cell_A": [[3.915, 3.915, 0.0], [3.915, -3.915, 0.0], [0.0, 0.0, -12.582]], "fractional_positions": {"Sr": "0.0000 0.5000 0.1427; 0.0000 0.5000 0.8573; 0.5000 0.0000 0.1443; 0.5000 0.0000 0.8557; 0.0000 0.0000 0.6482; 0.0000 0.0000 0.3518; 0.5000 0.5000 0.6482; 0.5000 0.5000 0.3518", "Sn": "0.0000 0.5000 0.5000", "Ti": "0.5000 0.0000 0.5000; 0.0000 0.0000 0.0000; 0.5000 0.5000 0.0000", "O": "0.0000 0.5000 0.6646; 0.0000 0.5000 0.3354; 0.2668 0.2546 0.5000; 0.0000 0.0000 0.1569; 0.0000 0.0000 0.8431; 0.5000 0.0000 0.6597; 0.5000 0.0000 0.3403; 0.2500 0.2499 0.0000; 0.2454 0.7668 0.5000; 0.2501 0.7500 0.0000; 0.7546 0.2332 0.5000; 0.7332 0.7454 0.5000; 0.5000 0.5000 0.1569; 0.5000 0.5000 0.8431; 0.7500 0.7501 0.0000; 0.7499 0.2500 0.0000"}}, "run_times": ["a search with the learned potential PET-MAD (28 atoms): 146 s on 16 vCPUs (Intel Xeon).", "PBEsol relaxation in VASP, 2 runs (28 atoms): 399 to 716 s each on 16 vCPUs (AMD EPYC, Intel Xeon).", "PBEsol forces on displaced atoms in VASP, 2 runs (28 atoms): 1,334 to 1,635 s each on 16 vCPUs (AMD EPYC).", "r²SCAN+rVV10 relaxation in VASP, 2 runs (28 atoms): 647 to 1,393 s each on 16 vCPUs (AMD EPYC, Intel Xeon).", "PBEsol permittivity and Born charges by perturbation theory in VASP, 2 runs (28 atoms): 1,705 to 2,094 s each on 16 vCPUs (Intel Xeon).", "r²SCAN+rVV10 forces on displaced atoms in VASP, 3 runs (28 atoms): 574 to 1,320 s each on 16 vCPUs (AMD EPYC, Intel Xeon).", "r²SCAN+rVV10 relaxation under constant forces in VASP (28 atoms): 1,499 s on 16 vCPUs (AMD EPYC).", "r²SCAN+rVV10 levels on a fine mesh in VASP (28 atoms): 452 s on 16 vCPUs (AMD EPYC).", "PBEsol relaxation under constant forces in VASP (28 atoms): 367 s on 16 vCPUs (AMD EPYC).", "PBEsol levels on a fine mesh in VASP, 2 runs (28 atoms): 297 to 312 s each on 16 vCPUs (AMD EPYC).", "LDA relaxation in VASP (28 atoms): 173 s on 16 vCPUs (AMD EPYC).", "LDA forces on displaced atoms in VASP (28 atoms): 971 s on 16 vCPUs (AMD EPYC).", "LDA permittivity and Born charges by perturbation theory in VASP (28 atoms): 1,466 s on 16 vCPUs (Intel Xeon).", "LDA relaxation under constant forces in VASP (28 atoms): 257 s on 16 vCPUs (AMD EPYC).", "LDA levels on a fine mesh in VASP (28 atoms): 304 s on 16 vCPUs (Intel Xeon).", "HSE06 single point in VASP (28 atoms): 1,510 s on 32 vCPUs (AMD EPYC).", "dielectric-dependent hybrid single point in VASP (28 atoms): 970 s on 32 vCPUs (Intel Xeon)."]}